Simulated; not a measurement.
{"formula": "SrCoRhAs2", "space_group": "I-4m2", "property": "electric field gradients and quadrupole couplings", "method": {"name": "r²SCAN", "program": "dft", "known_error": "In our tests on 74 crystals, none a known magnet or with a U, 83 quadrupole couplings lay typically 10% from the measured ones, but small ones can be far off, and in four salts with nearly degenerate d orbitals Fe's Mössbauer splittings were mostly 1.6 to 3 times too large."}, "notes": ["The gradients are for atoms at rest. Vzz is the tensor's principal value of largest size. A coupling is the size of eQVzz/h, for the isotope's tabulated quadrupole moment Q (Stone, IAEA, INDC(NDS)-0833, 2021).", "The gradients are those of the magnetic state, whose order, uneven filling of the orbitals or slight distortion can give a site a gradient or an asymmetry that the structure's symmetry forbids. Where it makes a site's atoms differ, the largest is given. An NQR line leaves out the hyperfine field of that order, which would split it.", "The remaining notes are on the crystal's structure and ground state.", "r²SCAN puts the magnetic metals Cr, Fe and Co too low in energy beside many of their compounds, so one that has been made can seem unstable, most of all where that element is among its competing phases.", "r²SCAN can give a metal moments that are too large, or that the real one lacks, and can choose the wrong order."], "caution": "Some of these results are doubtful; see the notes after them.", "values": {"sites": {"Sr": {"Vzz_1e21_V_per_m2": -1.97, "asymmetry": 0.03, "isotope": "87Sr", "quadrupole_coupling_size_MHz": 14.5, "highest_NQR_line_MHz": 2.42}, "Co": {"Vzz_1e21_V_per_m2": 0.99, "asymmetry": 0.03, "isotope": "59Co", "quadrupole_coupling_size_MHz": 10.0, "highest_NQR_line_MHz": 2.15}, "Rh": {"Vzz_1e21_V_per_m2": 1.49, "asymmetry": 0.08}, "As": {"Vzz_1e21_V_per_m2": 2.76, "asymmetry": 0.12, "Vzz_axis": "along c", "isotope": "75As", "quadrupole_coupling_size_MHz": 20.8, "highest_NQR_line_MHz": 10.4}}}, "structure": {"cell": {"a": 4.082, "c": 11.632}, "sites": [["Sr", "2a", 0, 0, 0], ["Co", "2c", 0, 0.5, 0.25], ["Rh", "2d", 0, 0.5, 0.75], ["As", "4e", 0, 0, 0.358]], "relaxed_in": "r²SCAN", "starting_structure": "a calculated one from the Alexandria database"}, "ground_state": {"method": "r²SCAN", "program": "dft", "energy_above_hull_meV_per_atom": 7, "magnetic_order": "antiferromagnetic"}, "notes_on_the_results": {"notes": ["By Löwdin's projections, As's p orbital along the axis of Vzz holds 1.20 electrons, and the two across it 1.26 each on average. These counts move charge from anions to cations, so they compare only between sites with like neighbours, and to about 0.03 electron. In our tests an imbalance of under 0.2 electron followed the gradient poorly.", "At Sr, Co and Rh, a coarser mesh of k-points may change the gradient by up to a quarter, or by 0.04 × 10²¹ V/m² where it is small."]}, "run_times": {"this_property": ["r²SCAN single point with electric field gradients, 2 runs (10 atoms, spin-polarised): 2.1 min (972 k-points) and 6.4 min (2,000 k-points) on 16 vCPUs.", "r²SCAN single point (10 atoms, 432 k-points, spin-polarised): 75 s on 16 vCPUs (AMD EPYC).", "Together these used 2.6 vCPU-hours."]}}